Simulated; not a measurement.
{"step": "Al(CH3)3Cl* + Rh(CO)2* → Al(CH3)2Cl* + Rh(CH3)(CO)2*", "face": "Rh(111)", "about": "Part of a network of reactions for the thermal atomic layer deposition of Rh on itself. The slab was cut from the crystal at rev-vdW-DF2's lattice (a = 3.811 Å), and is 6.6 Å thick, with its lowest 50% of atoms held. In rev-vdW-DF2's tests of this slab with Cl, CO and an adatom, a finer k-mesh than the energies' moved an energy of adsorption by up to 0.01 eV (0.6%), a wider cell (where the site was the same) by 0.04 eV (2.1%), and more held layers by 0.06 eV (3.0%), where the percentages are of those energies' mean size. The clean slab has no moment in rev-vdW-DF2, but r²SCAN+rVV10 has a magnetic state that is 3 meV an atom lower, which isn't used.", "method": "Plane-wave PAW DFT in our DFT code. rev-vdW-DF2 made the structures and vibrations, from starts that learned potentials proposed, and r²SCAN+rVV10, optB88-vdW and RPBE are single points on those structures. optB88-vdW is close kin to rev-vdW-DF2, so their agreement shows little, and RPBE has no dispersion, so it binds large fragments too weakly. A star marks what is adsorbed. Each fragment is alone in its cell on a clean face, where a film that grows is crowded and rough. Energies are electronic, with no zero-point energy unless they say so. The slab is Rh100, with its lowest 50 atoms held, in a cell of 1.57 nm² by 25 Å, with a dipole correction. Its k-mesh is 2×2 shifted for structures and 3×3 for energies, which are extrapolated from a Gaussian smearing of 0.2 eV. Each energy had a search for lower electronic states. rev-vdW-DF2's also tested for a magnet, and the other methods have spin only where it found one. Wavenumbers are with the slab held still, so by the reduced mass the stretch of a bond to one of its atoms is too low, by up to about half where that atom is much the lighter. Reactants and products are each at their lowest found, and apart, from runs that aren't among those timed here. For a metal complex that any cycle doses, a whole silane, H2, O2, O3 and N2O, that is only among the forms in which it lands from the gas. Atoms count as bonded within 1.22 times the sum of their covalent radii plus 0.1 Å, and hollows of different stacking aren't told apart.", "search": "The learned potential PET-MAD began 36 scans and 80 guesses with the bonds half made, and refined the lowest, which it also tried at 24 other places. Another learned potential climbed from 32 copies of the lowest tops. DFT tried 3 of the lowest paths, and a lower one may exist. Moves between sites and conformers are taken to be faster than the step. One calculator jumped between all these structures, which is the likely cause of any warning on its trajectory's energy.", "known_errors": ["Against 15 barriers of small molecules on Ru, Rh, Ir and NiAl, derived from measurements (three are those of functionals that match molecular beams, one of them RPBE), the mean absolute error was 0.41 eV (46% of the mean size) in rev-vdW-DF2, 0.50 (55%) in r²SCAN+rVV10, 0.35 (39%) in optB88-vdW and 0.16 (18%) in RPBE. On average rev-vdW-DF2 put the 7 from the gas 0.56 eV (77%) too low, the 5 splittings on the surface 0.29 eV (31%) too low and the 3 recombinations 0.28 eV (22%) too high. In rev-vdW-DF2, 29 differences between them of over 0.2 eV (0.87 on average) were 58% off, and 86% had the right sign. So rev-vdW-DF2 missed our pass mark (0.2 eV and 25%, with differences under 50% off and 85% right in sign). RPBE met it. Trends between faces are barely tested. No measured case had a halogen, a precursor or a large ligand, or was on Mo or a silicide.", "In all 26 whole reactions that were checked against tabulated enthalpies (of metal halides, carbonyls and RuO₄), all four methods put the way from the gaseous precursor to the film too far uphill, by a mean 1.6 to 1.9 eV a molecule (47% to 57% of the mean size). Their spread doesn't show this error, and how it's shared among the steps is unknown.", "A random 162 steps were searched again on PET-MAD alone, about three times as hard and from another seed. In rev-vdW-DF2 its top was over 0.1 eV lower (about 14% of a typical barrier) in 24, and that much higher in 11. Only 10 of the lower ones were converged saddles that lead to the products, and those were at most 0.5 eV lower.", "As a test of the program alone, VASP made r²SCAN+rVV10 single points on the same structures for 1099 steps of smaller fragments without spin. Its barriers differed from our DFT code's by a mean 0.004 eV (0.6% of their mean size), and by at most 0.03."], "outcome": "On the lowest proposed path DFT couldn't converge this step's saddle, so the barrier is only an estimate, which may be too high or too low. The top is no stationary point: DFT relaxed it with its reacting coordinates held where PET-MAD's path was highest, and with springs on any other bond within the adsorbate that was about to part. ", "reaction_energy_eV": {"rev-vdW-DF2": -1.16, "r²SCAN+rVV10": -1.36, "optB88-vdW": -1.04, "RPBE": -0.86, "range": "0.50 eV, 45% of their mean size (0.32 eV without RPBE)", "signs": "agree"}, "in_rev-vdW-DF2": {"apart": {"Al(CH3)3Cl*": "C to 1 Rh; Cl to 1 Rh", "Rh(CO)2*": "Rh to 3 Rh; C to 1 Rh; C to 3 Rh", "Al(CH3)2Cl*": "Al to 3 Rh; C to 1 Rh (×2)", "Rh(CH3)(CO)2*": "Rh to 3 Rh; C to 3 Rh; C to 1 Rh"}, "at_the_top": {"bonds_to_the_slab_Å": {"Cl14–Rh(s)": [2.48], "Rh15–Rh(s)": [2.49, 2.65, 3.04], "C16–Rh(s)": [2.01, 2.03, 2.1], "C18–Rh(s)": [2.0]}, "own_bonds_Å": {"Al1–C6": 1.96, "Al1–C10": 1.95, "Al1–Cl14": 2.22, "C2–Rh15": 2.04, "Rh15–O17": 2.21, "C16–O17": 1.24, "Rh15–C18": 1.94, "C18–O19": 1.18}, "bader_charge_e": -0.38, "bader_charges_e": {"Al1": 2.21, "C2": -0.14, "C6": -0.76, "C10": -0.72, "Cl14": -0.71, "Rh15": 0.44, "C16": 0.57, "O17": -1.07, "C18": 0.81, "O19": -1.09}, "work_function_eV": {"clean": 5.42, "with_it": 4.97}, "d_band_centre_of_the_bonded_atoms_when_clean_eV": -1.77, "largest_move_of_a_slab_atom_Å": 0.18, "wavenumbers_cm-1": "59i 21 41 48 54 67 87 92 94 106 112 128 144 153 169 172 187 196 203 211 276 357 361 382 408 438 448 485 522 575 578 599 668 685 693 716 810 1112 1157 1180 1360 1365 1376 1379 1398 1404 1454 1781 2883 2892 2931 2952 2990 2990 3003 3005 3047"}}, "notes": ["Whatever has over nine atoms other than H is in a wider cell than the rest. Each energy is taken against its own cell's clean slab."], "doubts": ["Some of these results are doubtful; see the notes after them."], "notes_on_the_results": {"doubts": ["Al(CH3)3Cl* has a pose 1.26 eV lower in rev-vdW-DF2 that counts as broken, though its Al–C distance is only 2.71 Å, so its energy depends on where a bond is taken to end.", "Rh(CO)2* has a ligand that touches its Rh only by another atom than the usual C, which is 2.59 Å away.", "Rh(CH3)(CO)2* has a ligand that touches its Rh only by another atom than the usual C, which is 2.64 Å away."]}, "run_times": ["a search for a fragment's poses with the learned potential PET-MAD (114 atoms): 1,131 s on 16 vCPUs (Intel Xeon).", "a search for a step's saddles with the learned potential PET-MAD (119 atoms): 5,969 s on 16 vCPUs (Intel Xeon).", "rev-vdW-DF2 search for a saddle and its ends in our DFT code, with the learned potential PET-MAD choosing the steps (119 atoms): 6,501 s on 16 vCPUs (AMD EPYC).", "rev-vdW-DF2 relaxation of a slab in our DFT code (100 atoms): 59 s on 16 vCPUs (AMD EPYC).", "rev-vdW-DF2 single point on a slab in our DFT code, with a search for lower electronic states, 3 runs (100 to 119 atoms): 37 to 2,402 s each on 16 vCPUs (AMD EPYC, Intel Xeon).", "r²SCAN+rVV10 single point on a slab in our DFT code, with a search for lower electronic states, 2 runs (100 to 119 atoms): 352 to 398 s each on 16 vCPUs (AMD EPYC).", "optB88-vdW single point on a slab in our DFT code, with a search for lower electronic states, 2 runs (100 to 119 atoms): 75 to 164 s each on 16 vCPUs (AMD EPYC).", "RPBE single point on a slab in our DFT code, with a search for lower electronic states, 2 runs (100 to 119 atoms): 57 to 95 s each on 16 vCPUs (AMD EPYC).", "searches for saddles and their ends with a learned potential, and not DFT (119 atoms): 29 s on one shared H100.", "rev-vdW-DF2 force constants of an adsorbate by finite differences in our DFT code, 4 runs (119 atoms): 1,395 to 2,273 s each on 16 vCPUs (AMD EPYC, Intel Xeon)."]}